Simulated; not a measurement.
{"material": "Cmmm Nb₅B₆(010) on Pm-3m AuZn(110)", "family": "joints between two conductors", "design": {"substrate": "AuZn", "film": "Nb5B6", "fit": 1}, "method": "One abrupt interface between two stoichiometric slabs in vacuum, at 0 K, with the film strained to the substrate. Indices are on the axes of each space group's standard setting. Each crystal was relaxed beforehand in r²SCAN+rVV10 in VASP. The learned potential PET-MAD ranked its faces and endings, and with D3 chose the arrangement, and but for magnetic metals and some other magnets set the film's thinning and inner displacements and each slab's far face, which DFT holds as they are. r²SCAN+rVV10 in our DFT code (PAW, 480 eV, dipole correction) relaxed up to 6 Å on each side of the interface, and the same atoms of each slab alone, for up to three pairs of endings. The values are those of the pair with the highest work of separation less the cost of its two cuts, which is the potential's less what the bare slabs gain in DFT.", "check_against_measurements": {"summary": "The works were compared with published values for 30 pairs. The 6 pairs of solid elements, whose values rest on estimated surface energies, were 0.27 J/m² off (root mean square), but the 24 of a metal on a carbide, nitride or boride, mostly measured as liquid drops and then raised by 28% (the median by which the solid metals' calculated surface energies exceed their liquids' measured surface tensions), were 1.3 J/m² too high on average, and their differences hardly beat predicting none (1.15 against 1.26 J/m²). The work functions of 41 faces, nearly all of elements, were 0.31 eV off, and 0.11 eV too low on average. Works between other compounds, and the distance, are unchecked. About a fifth of the library was added after this comparison: most of its magnets, ordered alloys and semimetals, every crystal of over 24 atoms, and those with Pr, Nd or a noble gas.", "properties": {"work of separation": {"bar": "missed, with an error in a change of 1.18 J/m², against a bar of 0.45 and 1.44 for predicting no change", "least_change_taken_as_resolved": "1.45 J/m²"}, "contact potential": {"bar": "missed, with an error in a change of 0.41 eV, against a bar of 0.30 and 0.82 for predicting no change", "least_change_taken_as_resolved": "0.45 eV"}}}, "warnings": ["Nothing tests how far the two crystals would react in time, or whether this interface could be grown. Other faces, endings or oxygen contents can give very different values."], "substrate": {"formula": "AuZn", "space_group": "Pm-3m", "lattice_lengths_A": [3.14, 3.14, 3.14], "face": "(110)", "cells_in_the_ending": 1, "outer_planes_before_relaxing": "AuZn, AuZn at 2.2 Å", "on_the_relaxed_bare_face": "each element's outermost atom lies at a depth of 0.0 Å for Zn and 0.0 Å for Au", "bare_work_function_eV": 4.97}, "film": {"formula": "Nb5B6", "space_group": "Cmmm", "lattice_lengths_A": [3.152, 22.757, 3.299], "face": "(010)", "cells_in_the_ending": 1, "outer_planes_before_relaxing": "Nb, B at 0.7 Å, B at 1.7 Å, Nb at 2.6 Å", "on_the_relaxed_bare_face": "each element's outermost atom lies at a depth of 0.0 Å for Nb and 0.7 Å for B", "note": "The lattice lengths are the unstrained crystal's, and the bare levels the strained film's.", "bare_work_function_eV": 4.04}, "fit": "4 cells of Nb₅B₆(010) on 3 of AuZn(110), with [100] along [001], in 41.8 Å² and 124 atoms; the film is strained by +0.9% and −0.4% in the plane and +0.0% along its normal", "values": {"work_of_separation_J_per_m2": 3.3, "shortest_distance_across_A": 2.67, "contact_potential_eV": -0.93}, "standard_errors": {"work_of_separation_J_per_m2": 0.01, "contact_potential_eV": 0.01, "shortest_distance_across_A": 0.01}, "definitions": {"work_of_separation_J_per_m2": "The energy to part the interface into two relaxed slabs, with the film still strained.", "shortest_distance_across_A": "The shortest distance between an atom of the substrate and one of the film.", "contact_potential_eV": "The film's work function less the substrate's, on the bare faces that join.", "standard_errors": "Rough allowances for tied endings, a field in a slab, charge in r²SCAN's bands or a semimetal's gap on the k-mesh. They aren't statistical, and leave out the method's own error."}, "search": ["the learned potential PET-MAD, with D3's dispersion, relaxed 32 placings of 2 pairs of endings, and has a work of separation of 3.40 J/m² for this one", "AuZn ends, before relaxing and in one cell of its face, in AuZn, AuZn at 2.2 Å", "Nb₅B₆ ends, before relaxing and in one cell of its face, in Nb, B at 0.7 Å, B at 1.7 Å, Nb at 2.6 Å"], "other_endings": ["in the same DFT with Nb₅B₆ ending in Nb, B at 0.7 Å, B at 1.8 Å, Nb at 2.5 Å, which ranks 0.00 J/m² behind: contact potential −0.95 eV and work of separation 3.32 J/m², with a bare work function of 4.01 eV for Nb₅B₆ and B–Zn nearest across (its joined cell's furthest atom, of Zn, moved 0.63 Å)", "another pair of endings ties with the first, in this ranking or in the potential's alone, so its values could have come first"], "bonding": "shortest distance across 2.67 Å (B–Zn, the film's atom first); contacts within 1.17 times their covalent radii and 0.7 Å of both atoms' shortest: Nb–Au 12.0 per nm² at 2.73–3.28 Å, Nb–Zn 23.9 per nm² at 2.77–3.17 Å", "structure": {"cell_A": [[3.14, 0.0, 0.0], [0.0, 13.321, 0.0], [0.0, 0.0, 48.0]], "symbols": "Au Zn Au Zn Au Zn Au Zn Au Zn Au Zn Au Zn Au Zn Au Zn Au Zn Au Zn Au Zn Au Zn Au Zn Au Zn Au Zn Au Zn Au Zn Nb B B Nb Nb B B Nb B B Nb Nb B B Nb Nb B B Nb B B Nb Nb B B Nb Nb B B Nb B B Nb Nb B B Nb Nb B B Nb B B Nb Nb B B Nb Nb B B Nb B B Nb Nb B B Nb Nb B B Nb B B Nb Nb B B Nb Nb B B Nb B B Nb Nb B B Nb Nb B B Nb B B Nb", "substrate_atoms": 36, "positions_from_the_learned_potential_A": [[3.14, 2.22, 6.92], [1.57, 13.32, 6.83], [3.14, 13.32, 9.14], [1.57, 2.22, 9.1], [0.0, 2.22, 11.32], [1.57, 0.0, 11.32], [0.01, 13.3, 13.5], [1.58, 2.21, 13.54], [0.02, 2.15, 15.77], [1.58, 13.26, 15.7], [0.01, 13.27, 17.89], [1.59, 2.13, 17.99], [3.14, 6.66, 6.92], [1.57, 4.44, 6.83], [3.14, 4.44, 9.14], [1.57, 6.66, 9.1], [0.0, 6.66, 11.32], [1.57, 4.44, 11.32], [0.01, 4.45, 13.5], [1.58, 6.65, 13.62], [0.01, 6.52, 15.91], [1.58, 4.36, 15.69], [0.02, 4.32, 17.89], [1.58, 6.81, 18.53], [3.14, 11.1, 6.92], [1.57, 8.88, 6.83], [3.14, 8.88, 9.14], [1.57, 11.1, 9.1], [0.0, 11.1, 11.32], [1.57, 8.88, 11.32], [0.0, 8.88, 13.43], [1.58, 11.1, 13.62], [0.01, 11.09, 15.9], [1.58, 8.81, 15.54], [0.01, 8.81, 17.63], [1.58, 10.81, 18.51], [1.59, 3.8, 41.17], [0.02, 5.46, 40.43], [1.59, 5.46, 39.46], [0.02, 3.8, 38.7], [1.59, 5.46, 36.87], [0.02, 3.8, 36.15], [1.59, 3.8, 35.19], [0.02, 5.46, 34.29], [1.59, 3.8, 33.39], [0.02, 3.8, 32.42], [1.59, 5.46, 31.69], [0.02, 3.8, 29.87], [1.59, 5.46, 29.12], [0.02, 5.46, 28.08], [1.59, 3.8, 27.33], [0.02, 5.46, 25.51], [1.59, 3.8, 24.78], [0.02, 3.79, 23.83], [1.59, 5.46, 22.92], [0.02, 3.78, 22.03], [1.59, 3.78, 21.14], [0.02, 5.42, 20.37], [1.59, 0.47, 41.17], [0.02, 2.13, 40.43], [1.59, 2.13, 39.46], [0.02, 0.47, 38.7], [1.59, 2.13, 36.87], [0.02, 0.47, 36.15], [1.59, 0.47, 35.19], [0.02, 2.13, 34.29], [1.59, 0.47, 33.39], [0.02, 0.47, 32.42], [1.59, 2.13, 31.69], [0.02, 0.47, 29.87], [1.59, 2.13, 29.12], [0.02, 2.13, 28.08], [1.59, 0.47, 27.33], [0.02, 2.13, 25.51], [1.59, 0.47, 24.78], [0.02, 0.47, 23.83], [1.59, 2.13, 22.92], [0.02, 0.48, 22.03], [1.59, 0.49, 21.14], [0.02, 2.13, 20.29], [1.59, 10.46, 41.17], [0.02, 12.12, 40.43], [1.59, 12.12, 39.46], [0.02, 10.46, 38.7], [1.59, 12.12, 36.87], [0.02, 10.46, 36.15], [1.59, 10.46, 35.19], [0.02, 12.12, 34.29], [1.59, 10.46, 33.39], [0.02, 10.46, 32.42], [1.59, 12.12, 31.69], [0.02, 10.46, 29.87], [1.59, 12.12, 29.12], [0.02, 12.12, 28.08], [1.59, 10.46, 27.33], [0.02, 12.12, 25.51], [1.59, 10.46, 24.78], [0.02, 10.46, 23.83], [1.59, 12.13, 22.92], [0.02, 10.46, 22.01], [1.59, 10.46, 21.1], [0.02, 12.16, 20.38], [1.59, 7.13, 41.17], [0.02, 8.79, 40.43], [1.59, 8.79, 39.46], [0.02, 7.13, 38.7], [1.59, 8.79, 36.87], [0.02, 7.13, 36.15], [1.59, 7.13, 35.19], [0.02, 8.79, 34.29], [1.59, 7.13, 33.39], [0.02, 7.13, 32.42], [1.59, 8.79, 31.69], [0.02, 7.13, 29.87], [1.59, 8.79, 29.12], [0.02, 8.79, 28.08], [1.59, 7.13, 27.33], [0.02, 8.79, 25.51], [1.59, 7.13, 24.78], [0.02, 7.13, 23.82], [1.59, 8.79, 22.91], [0.02, 7.12, 22.01], [1.59, 7.12, 21.09], [0.02, 8.8, 20.34]], "relaxed_positions_A": [[3.14, 2.22, 6.92], [1.57, 13.32, 6.83], [3.14, 13.32, 9.14], [1.57, 2.22, 9.1], [0.0, 2.22, 11.32], [1.57, 0.0, 11.32], [0.0, 13.3, 13.49], [1.57, 2.22, 13.56], [0.01, 2.15, 15.79], [1.58, 13.26, 15.69], [0.01, 13.26, 17.89], [1.58, 2.14, 18.03], [3.14, 6.66, 6.92], [1.57, 4.44, 6.83], [3.14, 4.44, 9.14], [1.57, 6.66, 9.1], [0.0, 6.66, 11.32], [1.57, 4.44, 11.32], [0.0, 4.47, 13.49], [1.57, 6.67, 13.64], [0.01, 6.52, 15.92], [1.58, 4.35, 15.69], [0.01, 4.34, 17.89], [1.58, 6.8, 18.5], [3.14, 11.1, 6.92], [1.57, 8.88, 6.83], [3.14, 8.88, 9.14], [1.57, 11.1, 9.1], [0.0, 11.1, 11.32], [1.57, 8.88, 11.32], [0.0, 8.88, 13.43], [1.57, 11.09, 13.65], [0.01, 11.1, 15.92], [1.58, 8.81, 15.55], [0.01, 8.8, 17.65], [1.58, 10.8, 18.5], [1.58, 3.8, 41.24], [0.01, 5.46, 40.51], [1.58, 5.46, 39.53], [0.02, 3.8, 38.77], [1.59, 5.47, 36.95], [0.02, 3.8, 36.22], [1.59, 3.8, 35.26], [0.02, 5.46, 34.36], [1.59, 3.8, 33.46], [0.02, 3.8, 32.5], [1.59, 5.47, 31.76], [0.02, 3.8, 29.94], [1.59, 5.47, 29.19], [0.02, 5.47, 28.15], [1.59, 3.8, 27.41], [0.02, 5.47, 25.58], [1.59, 3.8, 24.84], [0.02, 3.79, 23.89], [1.59, 5.46, 22.99], [0.01, 3.79, 22.06], [1.58, 3.78, 21.18], [0.02, 5.43, 20.42], [1.58, 0.47, 41.24], [0.01, 2.13, 40.51], [1.58, 2.13, 39.53], [0.02, 0.47, 38.77], [1.59, 2.14, 36.95], [0.02, 0.47, 36.22], [1.59, 0.47, 35.26], [0.02, 2.13, 34.36], [1.59, 0.47, 33.46], [0.02, 0.47, 32.5], [1.59, 2.13, 31.76], [0.02, 0.47, 29.94], [1.59, 2.13, 29.19], [0.02, 2.13, 28.15], [1.59, 0.47, 27.41], [0.02, 2.13, 25.58], [1.59, 0.47, 24.84], [0.02, 0.48, 23.89], [1.58, 2.14, 22.98], [0.01, 0.48, 22.06], [1.58, 0.49, 21.18], [0.01, 2.14, 20.31], [1.58, 10.46, 41.24], [0.01, 12.12, 40.51], [1.58, 12.12, 39.53], [0.02, 10.46, 38.77], [1.59, 12.13, 36.95], [0.02, 10.46, 36.22], [1.59, 10.46, 35.26], [0.02, 12.13, 34.36], [1.59, 10.46, 33.46], [0.02, 10.46, 32.5], [1.59, 12.13, 31.76], [0.02, 10.46, 29.94], [1.59, 12.13, 29.19], [0.02, 12.13, 28.15], [1.59, 10.46, 27.41], [0.02, 12.13, 25.58], [1.59, 10.46, 24.84], [0.02, 10.46, 23.89], [1.59, 12.13, 22.99], [0.02, 10.46, 22.04], [1.59, 10.46, 21.15], [0.02, 12.16, 20.42], [1.58, 7.13, 41.24], [0.01, 8.79, 40.51], [1.58, 8.79, 39.53], [0.02, 7.13, 38.77], [1.59, 8.8, 36.95], [0.02, 7.13, 36.22], [1.59, 7.13, 35.26], [0.02, 8.8, 34.36], [1.59, 7.13, 33.46], [0.02, 7.13, 32.5], [1.59, 8.8, 31.76], [0.02, 7.13, 29.94], [1.59, 8.8, 29.19], [0.02, 8.8, 28.15], [1.59, 7.13, 27.41], [0.02, 8.8, 25.58], [1.59, 7.13, 24.84], [0.02, 7.13, 23.89], [1.59, 8.8, 22.99], [0.02, 7.13, 22.04], [1.59, 7.14, 21.15], [0.02, 8.8, 20.38]], "largest_force_eV_per_A": 0.016}, "run_times": ["structure search with the learned potential PET-MAD and D3 (124 atoms): 182 s on 16 vCPUs (AMD EPYC).", "r²SCAN+rVV10 relaxation of a slab in our DFT code, 5 runs (36 to 124 atoms): 44 to 367 s each on 16 vCPUs (AMD EPYC, Intel Xeon).", "r²SCAN+rVV10 single point of a slab in our DFT code, 5 runs (36 to 124 atoms): 69 to 463 s each on 16 vCPUs (AMD EPYC)."]}